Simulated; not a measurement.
{"material": "Sn(100) on YAlO₃(001) (orthorhombic perovskite structure)", "family": "metal films on oxides and halides", "design": {"metal": "Sn(100)", "substrate": "YAlO3(001)"}, "interface": "Sn(100) on YAlO₃(001) (orthorhombic perovskite structure)", "metal_structure": "β-tin", "model": "A clean film on a clean face, at 0 K. It is strained to a common cell with at least six of its atoms to a layer, and never to a smaller one or a multiple of that, even where the two lattices match, so it usually meets the face at many different sites. The work of adhesion is the work to part them, or twice the metal's surface energy if that is less. The contact angle follows from it by the Young–Dupré equation.", "method": "r²SCAN+rVV10 with PAW at 450 eV, in the DFT code. The learned potential PET-MAD searched for the face's reconstruction and the film's placing, and DFT relaxed the lowest that it found, with the ceramic's lower half held and the film's outer layers rigid. There is no dipole correction. Each material's crystal and surface energy, and an insulator's band edges, were calculated once beforehand, and aren't among this design's timed runs.", "check_against_measurements": {"summary": "The work of adhesion was compared with published wetting, mostly read at second hand (Harding 1970, Ogino 1973, Li 1992, Gladkikh 2015, and others). Nearly all is of liquid drops, whose works were divided by 0.78, the median ratio of the liquids' measured tensions to the calculated surface energies. On 46 pairs, changes were 0.73 J/m² off, against 0.84 for predicting none, but changes of substrate alone were no better than predicting none, and Fe, Co and Ni on silica came out about 1 J/m² too low. So the least change is supported only for a change of metal. A single contact angle, fitted to all pairs, does better, at 0.60. Pairs that reacted in the laboratory were left out, though some are allowed here, such as Ti on MgO. The angle was not scored, and the height and the barrier are unchecked. Three pairs that were found later, on Y₂O₃ and BaTiO₃, were missed by 0.4 to 0.6 J/m², and leave those figures nearly as they are. Only 16 of the listed crystals were compared, so the rest are unchecked, as are films of Sb, Bi and compounds.", "properties": {"work of adhesion": {"bar": "missed, with an error in a change of 0.73 J/m² where at most 0.45 was allowed, and 73% of signs right where 80% were needed", "least_change_taken_as_resolved": "0.8 J/m²"}}, "failed": {"a work of adhesion's change between two substrates": "an error in a change of 0.68 J/m², against a bar of 0.45 and 0.60 for predicting no change"}}, "known_limit": "The work to part is the strained film's, while the metal's surface energy is the unstrained one. The contact angle, the cap on the work of adhesion and any interface energy therefore mix the two, and may be biased where the strain changes the film's area by over 5%, as it does in this cell. The size of that bias wasn't calculated.", "warnings": ["To fit the cell, the film is strained by over 7% in one direction, far more than a thick film would hold. The work to part is that strained film's, while the metal's surface energy, which sets the contact angle and caps the work of adhesion, is the unstrained one."], "work_of_adhesion_J_per_m2": 0.87, "work_to_part_J_per_m2": 0.87, "work_to_part_before_sides_relax_J_per_m2": 1.21, "work_to_part_by_PET_MAD_J_per_m2": 0.47, "given_back_as_sides_relax_J_per_m2": {"film": 0.1, "ceramic": 0.24}, "contact_angle_degrees": 62, "metal_surface_energy_J_per_m2": 0.59, "ceramic_surface_energy_mean_of_both_faces_J_per_m2": 2.05, "first_layer_above_highest_ceramic_atom_angstrom": 2.21, "first_layer_to_nearest_ceramic_atom": {"Sn–O": {"least_angstrom": 2.22, "mean_angstrom": 2.98, "film_atoms": 14, "film_atoms_near_the_least": 4, "near_means_within_angstrom": 0.35}, "Sn–Y": {"least_angstrom": 3.38, "mean_angstrom": 3.54, "film_atoms": 14, "film_atoms_near_the_least": 13, "near_means_within_angstrom": 0.35}, "Sn–Al": {"least_angstrom": 3.36, "mean_angstrom": 3.73, "film_atoms": 14, "film_atoms_near_the_least": 8, "near_means_within_angstrom": 0.35}}, "in_the_top_angstrom_of_a_cell_of_the_bare_face": "3 O, 2 Y and 2 Al", "area_angstrom2": 117.3, "film_principal_strains": [0.0001, -0.0949], "angle_as_laid_between_film_shortest_in_plane_bond_and_face_shortest_repeat_degrees": 16.5, "k_mesh": [5, 1, 1], "electron_barrier_with_HSE06_edges_eV": 3.54, "ceramic_HSE06_gap_on_its_mesh_eV": 7.38, "barrier_range_over_the_middle_atoms_eV": 0.85, "barrier_definition": "The bulk's HSE06 conduction edge, lined up on the electrostatic potential at the slab's middle atoms, less the slab's r²SCAN+rVV10 Fermi level. The range is the span of those atoms' line-ups. That span is between single sites of a thin, relaxed slab, and isn't the mean's error. In 173 test designs the innermost atoms alone moved the mean by at most about 0.25 eV.", "bulk_HSE06_and_r2SCAN_edges_seconds_on_16_CPUs": 37, "crystals": ["YAlO₃ is indexed in Pnma, with a = 5.310 Å, b = 7.362 Å, c = 5.168 Å, as DFT relaxed it. It started from the Materials Project's entry mp-3792, which PET-MAD relaxed first."], "structure_relaxed_by_PET_MAD": {"cell_angstrom": [[5.31, 0.0, 0.0], [0.0, 22.086, 0.0], [0.0, 0.0, 32.062]], "elements": ["O", "O", "O", "O", "O", "O", "O", "O", "O", "Y", "Y", "Y", "Al", "Al", "Al", "Al", "Al", "Al", "Y", "Y", "Y", "O", "O", "O", "O", "O", "O", "O", "O", "O", "O", "O", "O", "O", "O", "O", "O", "O", "O", "Y", "Y", "Y", "Al", "Al", "Al", "Al", "Al", "Al", "Y", "Y", "Y", "O", "O", "O", "O", "O", "O", "O", "O", "O", "O", "O", "O", "O", "O", "O", "O", "O", "O", "Y", "Y", "Y", "Al", "Al", "Al", "Al", "Al", "Al", "Y", "Y", "Y", "O", "O", "O", "O", "O", "O", "O", "O", "O", "O", "O", "O", "O", "O", "O", "O", "O", "O", "Y", "Y", "Y", "Al", "Al", "Al", "Al", "Al", "Al", "Y", "Y", "Y", "O", "O", "O", "O", "O", "O", "O", "O", "O", "Sn", "Sn", "Sn", "Sn", "Sn", "Sn", "Sn", "Sn", "Sn", "Sn", "Sn", "Sn", "Sn", "Sn", "Sn", "Sn", "Sn", "Sn", "Sn", "Sn", "Sn", "Sn", "Sn", "Sn", "Sn", "Sn", "Sn", "Sn", "Sn", "Sn", "Sn", "Sn", "Sn", "Sn", "Sn", "Sn", "Sn", "Sn", "Sn", "Sn", "Sn", "Sn", "Sn", "Sn", "Sn", "Sn", "Sn", "Sn", "Sn", "Sn", "Sn", "Sn", "Sn", "Sn", "Sn", "Sn"], "positions_angstrom": [[4.372, 0.128, 5.5], [4.372, 7.49, 5.5], [4.372, 14.852, 5.5], [4.372, 3.552, 5.5], [4.372, 10.914, 5.5], [4.372, 18.276, 5.5], [2.663, 5.521, 6.019], [2.663, 12.883, 6.019], [2.663, 20.245, 6.019], [0.112, 1.84, 6.329], [0.112, 9.202, 6.329], [0.112, 16.564, 6.329], [2.821, 22.036, 6.464], [2.821, 7.311, 6.464], [2.821, 14.673, 6.464], [2.821, 3.731, 6.464], [2.821, 11.093, 6.464], [2.821, 18.455, 6.464], [5.104, 5.521, 6.278], [5.104, 12.883, 6.278], [5.104, 20.245, 6.278], [2.458, 1.84, 6.543], [2.458, 9.202, 6.543], [2.458, 16.564, 6.543], [1.14, 3.955, 7.418], [1.14, 11.317, 7.418], [1.14, 18.679, 7.418], [1.14, 7.088, 7.418], [1.14, 14.45, 7.418], [1.14, 21.812, 7.418], [3.743, 7.078, 8.01], [3.743, 14.44, 8.01], [3.743, 21.802, 8.01], [3.744, 3.965, 8.01], [3.744, 11.327, 8.01], [3.744, 18.689, 8.01], [5.176, 1.84, 8.546], [5.176, 9.202, 8.546], [5.176, 16.564, 8.546], [2.369, 5.521, 8.914], [2.369, 12.883, 8.914], [2.369, 20.245, 8.914], [0.015, 22.085, 8.976], [0.015, 7.361, 8.976], [0.015, 14.723, 8.976], [0.015, 3.682, 8.976], [0.015, 11.044, 8.976], [0.015, 18.406, 8.976], [2.898, 1.84, 9.026], [2.898, 9.202, 9.026], [2.898, 16.564, 9.026], [0.138, 5.521, 9.398], [0.138, 12.884, 9.398], [0.138, 20.246, 9.398], [1.557, 3.358, 10.051], [1.557, 10.72, 10.051], [1.557, 18.082, 10.051], [1.557, 0.323, 10.051], [1.557, 7.685, 10.051], [1.557, 15.048, 10.051], [4.205, 0.331, 10.556], [4.221, 7.668, 10.552], [4.205, 15.04, 10.547], [4.22, 3.377, 10.552], [4.206, 10.712, 10.554], [4.204, 18.091, 10.548], [2.789, 5.523, 11.191], [2.788, 12.874, 11.173], [2.786, 20.258, 11.176], [0.268, 1.825, 11.501], [0.269, 9.221, 11.498], [0.27, 16.568, 11.513], [2.64, 22.068, 11.609], [2.654, 7.372, 11.579], [2.647, 14.722, 11.611], [2.654, 3.674, 11.581], [2.643, 11.064, 11.604], [2.644, 18.413, 11.612], [5.029, 5.522, 11.613], [5.026, 12.908, 11.642], [5.026, 20.229, 11.643], [2.537, 1.848, 12.014], [2.535, 9.198, 12.008], [2.546, 16.567, 12.048], [1.075, 3.964, 12.573], [1.033, 11.252, 12.542], [1.022, 18.641, 12.501], [1.075, 7.084, 12.573], [1.03, 14.485, 12.509], [1.026, 21.888, 12.537], [3.7, 7.096, 13.221], [3.72, 14.384, 13.229], [3.678, 21.817, 13.299], [3.702, 3.957, 13.221], [3.679, 11.314, 13.288], [3.719, 18.752, 13.242], [5.099, 1.86, 13.867], [5.097, 9.193, 13.858], [5.094, 16.566, 13.856], [2.37, 5.528, 14.234], [2.481, 12.947, 14.554], [2.498, 20.189, 14.597], [0.089, 22.045, 14.067], [0.052, 7.335, 14.066], [0.118, 14.702, 14.066], [0.054, 3.718, 14.069], [0.082, 11.089, 14.066], [0.122, 18.436, 14.063], [2.814, 1.837, 14.209], [2.806, 9.218, 14.202], [2.82, 16.569, 14.268], [0.059, 5.527, 14.434], [0.156, 12.873, 14.454], [0.175, 20.264, 14.456], [1.545, 3.521, 15.148], [1.526, 10.781, 15.191], [1.605, 18.2, 15.078], [1.532, 0.276, 15.192], [1.538, 7.545, 15.146], [1.605, 14.924, 15.079], [4.013, 21.279, 17.475], [4.058, 24.459, 17.351], [4.063, 27.681, 17.337], [4.065, 30.911, 17.334], [4.013, 34.11, 17.464], [4.028, 37.188, 17.267], [4.028, 40.303, 17.277], [1.356, 22.731, 17.341], [1.4, 25.962, 17.31], [1.402, 29.314, 17.312], [1.364, 32.551, 17.343], [1.339, 35.654, 17.849], [1.374, 38.709, 17.784], [1.343, 41.747, 17.891], [1.375, 19.992, 20.737], [1.376, 23.133, 20.71], [1.366, 26.272, 20.705], [1.365, 29.414, 20.707], [1.364, 32.539, 20.712], [1.368, 35.716, 20.737], [1.375, 38.88, 20.727], [4.026, 21.412, 20.445], [4.031, 24.554, 20.272], [4.013, 27.71, 20.292], [4.023, 30.861, 20.249], [4.015, 34.002, 20.436], [4.025, 37.175, 20.404], [4.03, 40.322, 20.434], [4.016, 21.743, 23.629], [4.016, 24.898, 23.629], [4.016, 28.053, 23.629], [4.016, 31.208, 23.629], [4.016, 34.364, 23.629], [4.016, 37.519, 23.629], [4.016, 40.674, 23.629], [1.361, 22.532, 23.629], [1.361, 25.687, 23.629], [1.361, 28.842, 23.629], [1.361, 31.997, 23.629], [1.361, 35.152, 23.629], [1.361, 38.308, 23.629], [1.361, 41.463, 23.629], [1.361, 20.165, 26.562], [1.361, 23.32, 26.562], [1.361, 26.476, 26.562], [1.361, 29.631, 26.562], [1.361, 32.786, 26.562], [1.361, 35.941, 26.562], [1.361, 39.096, 26.562], [4.016, 20.954, 26.562], [4.016, 24.109, 26.562], [4.016, 27.264, 26.562], [4.016, 30.42, 26.562], [4.016, 33.575, 26.562], [4.016, 36.73, 26.562], [4.016, 39.885, 26.562]]}, "structure_relaxed_by_DFT": {"cell_angstrom": [[5.31, 0.0, 0.0], [0.0, 22.086, 0.0], [0.0, 0.0, 32.062]], "elements": ["O", "O", "O", "O", "O", "O", "O", "O", "O", "Y", "Y", "Y", "Al", "Al", "Al", "Al", "Al", "Al", "Y", "Y", "Y", "O", "O", "O", "O", "O", "O", "O", "O", "O", "O", "O", "O", "O", "O", "O", "O", "O", "O", "Y", "Y", "Y", "Al", "Al", "Al", "Al", "Al", "Al", "Y", "Y", "Y", "O", "O", "O", "O", "O", "O", "O", "O", "O", "O", "O", "O", "O", "O", "O", "O", "O", "O", "Y", "Y", "Y", "Al", "Al", "Al", "Al", "Al", "Al", "Y", "Y", "Y", "O", "O", "O", "O", "O", "O", "O", "O", "O", "O", "O", "O", "O", "O", "O", "O", "O", "O", "Y", "Y", "Y", "Al", "Al", "Al", "Al", "Al", "Al", "Y", "Y", "Y", "O", "O", "O", "O", "O", "O", "O", "O", "O", "Sn", "Sn", "Sn", "Sn", "Sn", "Sn", "Sn", "Sn", "Sn", "Sn", "Sn", "Sn", "Sn", "Sn", "Sn", "Sn", "Sn", "Sn", "Sn", "Sn", "Sn", "Sn", "Sn", "Sn", "Sn", "Sn", "Sn", "Sn", "Sn", "Sn", "Sn", "Sn", "Sn", "Sn", "Sn", "Sn", "Sn", "Sn", "Sn", "Sn", "Sn", "Sn", "Sn", "Sn", "Sn", "Sn", "Sn", "Sn", "Sn", "Sn", "Sn", "Sn", "Sn", "Sn", "Sn", "Sn"], "positions_angstrom": [[4.372, 0.128, 5.5], [4.372, 7.49, 5.5], [4.372, 14.852, 5.5], [4.372, 3.552, 5.5], [4.372, 10.914, 5.5], [4.372, 18.276, 5.5], [2.663, 5.521, 6.019], [2.663, 12.883, 6.019], [2.663, 20.245, 6.019], [0.112, 1.84, 6.329], [0.112, 9.202, 6.329], [0.112, 16.564, 6.329], [2.821, 22.036, 6.464], [2.821, 7.311, 6.464], [2.821, 14.673, 6.464], [2.821, 3.731, 6.464], [2.821, 11.093, 6.464], [2.821, 18.455, 6.464], [5.104, 5.521, 6.278], [5.104, 12.883, 6.278], [5.104, 20.245, 6.278], [2.458, 1.84, 6.543], [2.458, 9.202, 6.543], [2.458, 16.564, 6.543], [1.14, 3.955, 7.418], [1.14, 11.317, 7.418], [1.14, 18.679, 7.418], [1.14, 7.088, 7.418], [1.14, 14.45, 7.418], [1.14, 21.812, 7.418], [3.743, 7.078, 8.01], [3.743, 14.44, 8.01], [3.743, 21.802, 8.01], [3.744, 3.965, 8.01], [3.744, 11.327, 8.01], [3.744, 18.689, 8.01], [5.176, 1.84, 8.546], [5.176, 9.202, 8.546], [5.176, 16.564, 8.546], [2.369, 5.521, 8.914], [2.369, 12.883, 8.914], [2.369, 20.245, 8.914], [0.015, 22.085, 8.976], [0.015, 7.361, 8.976], [0.015, 14.723, 8.976], [0.015, 3.682, 8.976], [0.015, 11.044, 8.976], [0.015, 18.406, 8.976], [2.898, 1.84, 9.026], [2.898, 9.202, 9.026], [2.898, 16.564, 9.026], [0.138, 5.521, 9.398], [0.138, 12.884, 9.398], [0.138, 20.246, 9.398], [1.557, 3.358, 10.051], [1.557, 10.72, 10.051], [1.557, 18.082, 10.051], [1.557, 0.323, 10.051], [1.557, 7.685, 10.051], [1.557, 15.048, 10.051], [4.208, 0.333, 10.536], [4.221, 7.669, 10.534], [4.206, 15.04, 10.53], [4.221, 3.376, 10.533], [4.209, 10.712, 10.536], [4.204, 18.089, 10.53], [2.783, 5.523, 11.173], [2.783, 12.872, 11.16], [2.783, 20.258, 11.158], [0.268, 1.824, 11.504], [0.267, 9.22, 11.505], [0.269, 16.567, 11.518], [2.649, 22.068, 11.598], [2.66, 7.37, 11.57], [2.652, 14.722, 11.602], [2.66, 3.674, 11.57], [2.65, 11.061, 11.595], [2.65, 18.412, 11.604], [5.025, 5.521, 11.627], [5.024, 12.905, 11.658], [5.024, 20.229, 11.66], [2.547, 1.849, 11.983], [2.545, 9.197, 11.981], [2.55, 16.566, 12.027], [1.082, 3.956, 12.559], [1.048, 11.246, 12.541], [1.032, 18.642, 12.5], [1.083, 7.091, 12.562], [1.036, 14.484, 12.505], [1.043, 21.891, 12.536], [3.712, 7.093, 13.188], [3.727, 14.386, 13.189], [3.692, 21.816, 13.25], [3.714, 3.957, 13.183], [3.692, 11.311, 13.25], [3.725, 18.75, 13.193], [5.106, 1.854, 13.854], [5.106, 9.192, 13.856], [5.098, 16.568, 13.837], [2.371, 5.523, 14.217], [2.472, 12.941, 14.498], [2.49, 20.194, 14.531], [0.098, 22.048, 14.062], [0.067, 7.336, 14.051], [0.112, 14.705, 14.062], [0.068, 3.709, 14.05], [0.094, 11.084, 14.061], [0.116, 18.433, 14.06], [2.803, 1.833, 14.178], [2.795, 9.213, 14.178], [2.817, 16.569, 14.258], [0.052, 5.523, 14.412], [0.148, 12.872, 14.424], [0.159, 20.262, 14.423], [1.567, 3.529, 15.122], [1.541, 10.785, 15.186], [1.609, 18.211, 15.06], [1.546, 0.27, 15.18], [1.559, 7.521, 15.134], [1.61, 14.92, 15.058], [4.072, 21.328, 17.337], [4.074, 24.489, 17.268], [4.051, 27.685, 17.295], [4.061, 30.871, 17.279], [4.063, 34.049, 17.333], [4.106, 37.165, 17.134], [4.1, 40.294, 17.139], [1.397, 22.732, 17.367], [1.397, 25.924, 17.318], [1.386, 29.247, 17.324], [1.386, 32.447, 17.363], [1.369, 35.558, 17.811], [1.423, 38.625, 17.738], [1.379, 41.697, 17.809], [1.372, 19.995, 20.66], [1.38, 23.155, 20.589], [1.372, 26.289, 20.573], [1.374, 29.452, 20.58], [1.371, 32.569, 20.589], [1.374, 35.76, 20.674], [1.383, 38.91, 20.647], [4.03, 21.335, 20.321], [4.038, 24.493, 20.219], [4.028, 27.66, 20.259], [4.032, 30.823, 20.232], [4.027, 33.971, 20.316], [4.039, 37.133, 20.197], [4.039, 40.259, 20.211], [4.024, 21.743, 23.514], [4.024, 24.898, 23.514], [4.024, 28.054, 23.514], [4.024, 31.209, 23.514], [4.024, 34.364, 23.514], [4.024, 37.519, 23.514], [4.024, 40.674, 23.514], [1.369, 22.532, 23.514], [1.369, 25.687, 23.514], [1.369, 28.842, 23.514], [1.369, 31.998, 23.514], [1.369, 35.153, 23.514], [1.369, 38.308, 23.514], [1.369, 41.463, 23.514], [1.369, 20.166, 26.447], [1.369, 23.321, 26.447], [1.369, 26.476, 26.447], [1.369, 29.631, 26.447], [1.369, 32.786, 26.447], [1.369, 35.942, 26.447], [1.369, 39.097, 26.447], [4.024, 20.954, 26.447], [4.024, 24.11, 26.447], [4.024, 27.265, 26.447], [4.024, 30.42, 26.447], [4.024, 33.575, 26.447], [4.024, 36.73, 26.447], [4.024, 39.886, 26.447]]}, "run_times": ["search of a film's placings with PET-MAD (176 atoms): 162 s on 16 vCPUs (AMD EPYC).", "r²SCAN+rVV10 relaxation of a slab, 5 runs (56 to 176 atoms): 32 to 560 s each on 16 vCPUs (AMD EPYC, Intel Xeon).", "r²SCAN+rVV10 levels of a slab (176 atoms): 115 s on 16 vCPUs (AMD EPYC)."]}